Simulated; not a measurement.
{"formula": "Li3Mn4O8", "space_group": "C2/m", "property": "band gap", "method": {"name": "HSE06, without phonons or spin–orbit coupling", "program": "dft", "known_error": "In our tests on 44 magnetic insulators of 3d metals, HSE06 missed the measured gap, mostly an edge of absorption, by 0.7 eV on average, and was usually too wide."}, "notes": ["The least direct gap is taken within one spin.", "Excitations within a partly filled d shell can absorb light far below this gap.", "Coordinates of k are in the reciprocal axes of the conventional cell.", "The remaining notes are on the crystal's structure and ground state.", "r²SCAN+U can choose the wrong magnetic order, or give one to a crystal that really has none."], "caution": "The crystal's structure or ground state is in some doubt; see the notes after the results.", "values": {"band_gap_eV": 2.64, "gap_type": "between opposite spins", "valence_top_at": "zone-boundary point k = (0.5, 0.5, −0.5)", "conduction_bottom_at": "zone-boundary point k = (1, 0, 0)", "least_direct_gap_eV": 2.98, "least_direct_gap_at": "zone-boundary point k = (0.5, 0.5, −0.5)", "sizes_of_the_largest_moments_within_atomic_spheres_μB": {"Mn": 3.32}}, "structure": {"cell": {"a": 10.43, "b": 5.653, "c": 5.833, "beta": 122.76}, "sites": [["Li", "2a", 0, 0, 0], ["Li", "4f", 0.25, 0.25, 0.5], ["Mn", "2c", 0, 0, 0.5], ["Mn", "2d", 0, 0.5, 0.5], ["Mn", "4e", 0.25, 0.25, 0], ["O", "4i", 0.2205, 0, 0.7414], ["O", "4i", 0.2438, 0, 0.2152], ["O", "8j", 0.0074, 0.2446, 0.2875]], "relaxed_in": "r²SCAN+U (U = 1.7 eV on Mn)", "starting_structure": "a calculated one from the Materials Project"}, "ground_state": {"method": "r²SCAN+U", "program": "dft", "energy_above_hull_meV_per_atom": 36, "band_gap_eV": 1.4, "magnetic_order": "ferrimagnetic"}, "notes_on_the_results": {"notes": ["The valence top is in the majority spin, and the conduction bottom in the other.", "The remaining notes are on the crystal's structure and ground state.", "In its magnetic order, a distortion strains the crystal by up to 0.4%, which is averaged out in the structure that is given."]}, "run_times": {"this_property": ["HSE06 single point with band energies (15 atoms, 60 k-points, bands at 8 k-points, spin-polarised): 47 s on 16 vCPUs (Intel Xeon)."]}}